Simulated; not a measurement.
{"formula": "La2Ni2GeP", "space_group": "P-6m2", "property": "orbital make-up of the electronic states", "method": {"name": "r²SCAN, with Löwdin's projections of the states", "program": "our DFT code", "known_error": "In our tests on 61 crystals, our DFT code and VASP agreed within 0.05 eV on a centre and 1 point on a share nine times in ten, but another choice of orbitals often changes a share by 10 to 60% of itself, and typically moves a centre by 0.1 eV, or by 0.3 for an early metal's d and 0.7 for a metal's p."}, "notes": ["Our DFT code projects the states on free atoms' orbitals, made orthogonal by Löwdin's method, and our own script averages over energy, so counts and shares are approximate.", "A shell's centre is the mean energy of the middle 80% of its filled states, over all its element's atoms, and its marks are the means around their 10% and 90% points. Its count includes its share of the bonds, so a formally empty shell has one too.", "Energies are from the Fermi level, and states are counted down to −12 eV, or −17 for La 5d, Ge 4s, Ge 4p and P 3p. A shell may have gaps between its marks, so its centre is a mean and needn't be a level. Weight in a distant band can pull a mark far out, and the centre too.", "Densities of states are of both spins, and are converged to about 5%, except beside narrow peaks and in dips. Those at the Fermi level are averaged over about 0.1 eV, so beside a steep edge they take in its tail.", "The rest of the states lies in shells that aren't named, such as most elements' outer s, or in no orbital, as between the atoms. Most metals' empty p shells aren't projected on, so their neighbours' counts and shares take in part of that weight.", "The d shell of La is wide enough to take in part of the neighbours' states, so its weight in the filled states and at the Fermi level can be too high.", "The f shell of La is empty in the free atom, so its count is mixed in from other states, and its weight in the filled states and at the Fermi level depends much on the projection."], "structure": {"cell": {"a": 4.081, "c": 8.4}, "sites": [["La", "2g", 0, 0, 0.2435], ["Ni", "1c", "1/3", "2/3", 0], ["Ni", "1f", "2/3", "1/3", 0.5], ["Ge", "1d", "1/3", "2/3", 0.5], ["P", "1e", "2/3", "1/3", 0]], "relaxed_in": "r²SCAN", "starting_structure": "a calculated one from the Open Quantum Materials Database"}, "values": {"filled_shells": {"La 5d": {"electrons_per_atom": 2.1, "centre_eV": -2.54, "lower_mark_eV": null, "upper_mark_eV": -0.4}, "La 4f": {"electrons_per_atom": 0.2, "centre_eV": -1.6, "lower_mark_eV": -4.5, "upper_mark_eV": -0.3}, "Ni 3d": {"electrons_per_atom": 8.9, "centre_eV": -1.69, "lower_mark_eV": -3.0, "upper_mark_eV": -0.7}, "Ge 4s": {"electrons_per_atom": 1.4, "centre_eV": -8.52, "lower_mark_eV": -9.0, "upper_mark_eV": -6.0}, "Ge 4p": {"electrons_per_atom": 3.2, "centre_eV": -2.31, "lower_mark_eV": -4.4, "upper_mark_eV": -0.3}, "P 3p": {"electrons_per_atom": 3.9, "centre_eV": -3.32, "lower_mark_eV": -4.9, "upper_mark_eV": -0.8}}, "states_at_the_fermi_level_per_eV_per_atom": 0.5, "mean_states_per_eV_per_atom_in_ranges_from_the_fermi_level": {"−1.5 to 0 eV": 1.07, "−0.3 to 0 eV": 0.85, "0 to 0.3 eV": 0.37, "0 to 1.5 eV": 0.53}, "shares_at_the_fermi_level_percent": {"Ni 3d": 38, "La 5d": 25, "Ge 4p": 20, "P 3p": 7, "La 4f": 4, "the rest": 6}, "states_at_the_fermi_level_per_eV_per_atom_of_its_element": {"La 5d": 0.37, "La 4f": 0.056, "Ni 3d": 0.58, "Ge 4s": 0.011, "Ge 4p": 0.61, "P 3p": 0.21}}, "ground_state": {"method": "r²SCAN", "program": "our DFT code", "energy_above_hull_meV_per_atom": 16, "magnetic_order": "none"}, "notes_on_the_results": {"notes": ["Part of La 5d lies far down, among the s bands, which pull its lower mark down to −7.8 eV, so that isn't given as a value.", "Within 1.5 eV of the Fermi level the density of states, per eV and atom and averaged over about 0.1 eV, is highest (2.44) at the lower end of that range. Within 1.5 eV of the Fermi level it is lowest (0.19) at the upper end of that range."]}, "run_times": {"this_property": ["Our DFT code, r²SCAN single point with density of states (6 atoms, 500 k-points, 2,888-point k-mesh for the density of states): 61 s on 4 vCPUs (AMD EPYC)."]}}